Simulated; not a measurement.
{"subject": "a clean grain boundary", "material": "W (bcc)", "boundary": "Σ85 (13 1 0)[001] symmetric tilt boundary", "method": "Plane-wave PAW DFT in our DFT code, at 0 K, without vibrations or spin–orbit coupling. The cell is a periodic bicrystal of 142 atoms, with two equivalent boundaries about 17 Å apart. r²SCAN relaxed its atoms (to 0.01 eV/Å, from a shaken start in place of the program's test for saddles) and its third vector, with the other two held at r²SCAN's bulk lattice. The boundary's energy is the bicrystal's excess over the perfect crystal, on the same k-points in the plane. The work of separation is the energy to part one boundary into two faces in the same repeat, so it has no plastic work and no larger reconstruction. The faces are as the cut leaves them, and may keep part of the boundary. r²SCAN relaxed the faces on a coarser mesh, and their energy is on the bicrystal's. The values in PBEsol and RPBE are single points on r²SCAN's structures, scaled evenly to each method's own bulk volume. The bicrystal's mesh has 56 k-points, a Gaussian smearing of 0.15 eV is extrapolated to none, and the smooth cutoff's middle is 450 eV in r²SCAN, 450 eV in PBEsol and 450 eV in RPBE. The search for lower electronic states was on for these energies.", "search": "Potentials only proposed the structures. 6,070 trials, many with annealing, varied the grains' slide and the boundary's number of atoms, in one coincidence cell alone. Most ran on the learned potential NEP89, and the learned potential PET-MAD ranked the best. The first two searches, which were independent, ended on the same energy. r²SCAN relaxed 2 candidates, and this is the lowest that ended soundly, or the simplest within 0.003 J/m² plus 0.7% of it. The cut is the weakest that the potential found among 90 flat and wavy ones, with the two weakest compared in r²SCAN.", "lab_check": "This sort missed its lab check, of clean boundaries in metals. The median of three of our higher-energy boundaries stood for a polycrystal. The energies were measured hot, and ours are at 0 K. Works of separation are unchecked.", "our_tests": "These are of samples from all our crystals. Of 62 boundaries searched again, about three times as long and from other seeds, 4 fell by 3 to 5% in energy and no other by over 1%. In 30, grains 1.7 times as thick changed the energy by 1.3% on average (at most 6.5%), and the excess volume by 0.03 Å (10% of its mean). Relaxing 13 again, with no symmetry and the program's own tolerances and test for saddles, left 12 within 0.5%, while one grain of the other transformed. On six, VASP's r²SCAN was within 3% of our DFT code's in the work of separation, and in the energy within 4%, or 0.003 J/m² for a twin of 0.02.", "geometry": {"relation": "The upper grain is the lower one turned by 180° about the boundary's normal.", "disorientation_deg": 8.8, "lower_grain's_directions": {"x": "[001]", "y": "[1 -13 0]"}, "r²SCAN_lattice_constants_A": [3.169, 3.169, 3.169], "in_series": ["symmetric tilt about [001], at 8.8° (the tilt angle, which is 0° on (100))"]}, "boundary_energy_J_m2": {"r²SCAN": 1.662, "PBEsol": 1.6, "RPBE": 1.495}, "work_of_separation_J_m2": {"r²SCAN": 6.98, "PBEsol": 7.06, "RPBE": 6.06}, "agreement": "The methods agree on the sign of the boundary's energy, and span 10% of r²SCAN's value. The methods agree on the sign of the work of separation, and span 14% of r²SCAN's value.", "r²SCAN_plain_faces": {"about": "r²SCAN relaxed the perfect crystal's slab, 14 Å thick or more and in its smallest repeat, at the flat cut on this plane that the potential found weakest. Where the grains' planes differ, it's the mean of their two slabs. The work to those faces is the work of that cleaving less the boundary's energy.", "work_of_cleaving_the_perfect_crystal_J_m2": 8.7, "work_of_separation_to_those_faces_J_m2": 7.04}, "r²SCAN_form": {"about": "A bond joins atoms within 3.83 Å. An atom is disturbed if its nearest shells, of twelve or more atoms, lie, as a root mean square, over a tenth of the shortest bond from their places in either grain. A hole's radius is the distance from its middle to the nearest nucleus. Counts are for one boundary.", "excess_volume_A3_per_A2": 0.15, "repeat_in_coincidence_cells": 1, "repeat's_area_A2": 65.5, "the_boundary's_plane_is": "a mirror", "disturbed_atoms_per_nm2": 9.2, "net_bonds_missing_per_nm2": 4.6, "bonds_cut_in_separation_per_nm2": 62.6, "shortest_distances_A": {"bicrystal": {"W–W": 2.59}, "bulk": {"W–W": 2.74}}, "roomiest_hole's_radius_A": {"bicrystal": 2.37, "bulk": 1.77}}, "r²SCAN_sites": {"about": "The 12 most disturbed of the boundary's unlike sites, and then the bulk's.", "columns": ["element", "height_over_the_boundary_A", "in_each_repeat", "bonds", "shortest_bond_A", "mean_bond_A", "voronoi_volume_A3", "bader_charge_e"], "rows": [["W", 1.3, 2, 12, 2.59, 2.87, 16.3, -0.03], ["W", 0.0, 1, 15, 2.9, 3.16, 20.1, 0.13], ["W", 2.35, 2, 13, 2.59, 2.95, 16.8, -0.07], ["W", 0.0, 1, 13, 2.66, 2.83, 14.8, -0.03], ["W", 1.68, 2, 14, 2.77, 3.01, 17.4, 0.01], ["W", 3.67, 2, 14, 2.63, 2.97, 16.3, -0.01], ["W", 0.0, 1, 14, 2.77, 2.98, 16.8, 0.0], ["W", 0.0, 1, 14, 2.71, 2.9, 15.5, 0.0], ["W", 0.0, 1, 14, 2.75, 2.95, 16.2, 0.0], ["W", 0.0, 1, 14, 2.73, 2.92, 15.9, 0.0], ["W", 4.25, 2, 14, 2.65, 2.92, 15.8, 0.02], ["W", 1.59, 2, 14, 2.72, 2.93, 16.0, 0.0], ["W", "bulk", null, 14, 2.74, 2.93, 15.9, 0.0]]}, "r²SCAN_other_forms": [{"repeat_in_coincidence_cells": 1, "boundary_energy_J_m2": 1.782, "excess_volume_A3_per_A2": 0.17}], "r²SCAN_structure": {"about": "The relaxed bicrystal, in Cartesian Å. One boundary lies at z = 17.40, and the other at about 0.", "cell": [[3.169, 0.0, 0.0], [-1.584, 20.659, 0.0], [0.0, 0.0, 34.808]], "atoms": ["W 2.38 6.49 0.00", "W 0.79 14.48 0.00", "W 0.79 17.72 0.00", "W 2.38 0.25 0.00", "W 2.38 3.39 0.00", "W 0.79 11.18 0.00", "W 0.79 8.22 1.30", "W 0.79 5.00 1.54", "W 0.79 1.86 1.57", "W -0.79 19.35 1.59", "W -0.79 16.15 1.61", "W -0.79 12.94 1.68", "W 2.38 9.97 2.35", "W 2.38 6.71 2.96", "W 2.38 3.52 3.12", "W 2.38 0.35 3.16", "W 0.79 17.83 3.19", "W 0.79 14.66 3.27", "W 0.79 11.61 3.67", "W 0.79 8.44 4.25", "W 0.79 5.23 4.59", "W 0.79 2.05 4.71", "W -0.79 19.53 4.76", "W -0.79 16.36 4.83", "W -0.79 13.26 5.08", "W 2.38 10.14 5.52", "W 2.38 6.95 5.99", "W 2.38 3.76 6.22", "W 2.38 0.58 6.32", "W 0.79 18.07 6.39", "W 0.79 14.93 6.55", "W 0.79 11.81 6.89", "W 0.79 8.65 7.34", "W 0.79 5.48 7.68", "W 0.79 2.31 7.85", "W -0.79 19.80 7.93", "W -0.79 16.63 8.04", "W -0.79 13.48 8.29", "W -0.79 10.33 8.70", "W 2.38 7.18 9.11", "W 2.38 4.03 9.36", "W 2.38 0.86 9.47", "W 0.79 18.35 9.56", "W 0.79 15.18 9.72", "W 0.79 12.01 10.06", "W 0.79 8.85 10.51", "W 0.79 5.73 10.86", "W 0.79 2.59 11.02", "W -0.79 20.08 11.09", "W -0.79 16.90 11.18", "W -0.79 13.71 11.41", "W -0.79 10.52 11.88", "W 2.38 7.40 12.32", "W 2.38 4.29 12.57", "W 2.38 1.13 12.64", "W 0.79 18.61 12.69", "W 0.79 15.42 12.82", "W 0.79 12.21 13.16", "W 0.79 9.05 13.73", "W 0.79 6.00 14.14", "W 0.79 2.83 14.21", "W -0.79 20.31 14.24", "W -0.79 17.14 14.28", "W -0.79 13.95 14.44", "W -0.79 10.69 15.05", "W 2.38 7.72 15.73", "W 2.38 4.51 15.80", "W 2.38 1.31 15.82", "W 0.79 18.80 15.83", "W 0.79 15.66 15.87", "W 0.79 12.44 16.11", "W -0.79 14.17 17.40", "W 0.79 6.18 17.40", "W 0.79 2.94 17.40", "W -0.79 20.41 17.40", "W -0.79 17.27 17.40", "W 0.79 9.48 17.40", "W 0.79 12.44 18.70", "W 0.79 15.66 18.94", "W 0.79 18.80 18.98", "W 2.38 1.31 18.99", "W 2.38 4.51 19.01", "W 2.38 7.72 19.08", "W -0.79 10.69 19.76", "W -0.79 13.95 20.36", "W -0.79 17.14 20.52", "W -0.79 20.31 20.56", "W 0.79 2.83 20.59", "W 0.79 6.00 20.67", "W 0.79 9.05 21.08", "W 0.79 12.21 21.65", "W 0.79 15.42 21.99", "W 0.79 18.61 22.11", "W 2.38 1.13 22.17", "W 2.38 4.29 22.24", "W 2.38 7.40 22.48", "W -0.79 10.52 22.93", "W -0.79 13.71 23.39", "W -0.79 16.90 23.62", "W -0.79 20.08 23.72", "W 0.79 2.59 23.79", "W 0.79 5.73 23.95", "W 0.79 8.85 24.30", "W 0.79 12.01 24.75", "W 0.79 15.18 25.09", "W 0.79 18.35 25.25", "W 2.38 0.86 25.33", "W 2.38 4.03 25.45", "W 2.38 7.18 25.69", "W -0.79 10.33 26.11", "W -0.79 13.48 26.52", "W -0.79 16.63 26.77", "W -0.79 19.80 26.88", "W 0.79 2.31 26.96", "W 0.79 5.48 27.13", "W 0.79 8.65 27.47", "W 0.79 11.81 27.91", "W 0.79 14.93 28.26", "W 0.79 18.07 28.42", "W 2.38 0.58 28.49", "W 2.38 3.76 28.59", "W 2.38 6.95 28.82", "W 2.38 10.14 29.28", "W -0.79 13.26 29.73", "W -0.79 16.36 29.97", "W -0.79 19.53 30.05", "W 0.79 2.05 30.10", "W 0.79 5.23 30.22", "W 0.79 8.44 30.56", "W 0.79 11.61 31.14", "W 0.79 14.66 31.54", "W 0.79 17.83 31.62", "W 2.38 0.35 31.65", "W 2.38 3.52 31.69", "W 2.38 6.71 31.85", "W 2.38 9.97 32.45", "W -0.79 12.94 33.13", "W -0.79 16.15 33.20", "W -0.79 19.35 33.22", "W 0.79 1.86 33.23", "W 0.79 5.00 33.27", "W 0.79 8.22 33.51"]}, "run_times": ["search for the boundary's low forms, on the learned potential NEP89 (in LAMMPS) and the learned potential PET-MAD, 2 runs: 1,376 to 1,403 s each on 16 vCPUs (AMD EPYC).", "r²SCAN relaxation of the bulk, in our DFT code (1 atoms): 18 s on 16 vCPUs (AMD EPYC).", "r²SCAN relaxation of one form of the boundary, with single points of it and of the perfect crystal, in our DFT code, 2 runs (136 to 142 atoms): 282 to 436 s each on 32 vCPUs (AMD EPYC, Intel Xeon).", "r²SCAN single points of the bicrystal and the perfect crystal, in our DFT code (142 atoms): 2,632 s on 32 vCPUs (AMD EPYC).", "search for the weakest cut, on the learned potential PET-MAD (142 atoms): 162 s on 16 vCPUs (AMD EPYC).", "r²SCAN relaxation and single point of the cleaved cell, in our DFT code, 2 runs (142 atoms): 11,567 to 18,339 s each on 32 vCPUs (AMD EPYC 9755, Intel Xeon).", "PBEsol relaxation of the bulk, in our DFT code (1 atoms): 13 s on 16 vCPUs (AMD EPYC).", "PBEsol single points of the bicrystal and the perfect crystal, in our DFT code (142 atoms): 107 s on one H100.", "PBEsol single point of the cleaved cell, in our DFT code (142 atoms): 85 s on one H100.", "RPBE relaxation of the bulk, in our DFT code (1 atoms): 14 s on 16 vCPUs (AMD EPYC).", "RPBE single points of the bicrystal and the perfect crystal, in our DFT code (142 atoms): 71 s on one H100.", "RPBE single point of the cleaved cell, in our DFT code (142 atoms): 99 s on one H100.", "r²SCAN single points of the bicrystal and the perfect crystal, in our DFT code (136 atoms): 142 s on one H100.", "search for the perfect crystal's weakest flat cut, on the learned potential PET-MAD (58 atoms): 38 s on 8 vCPUs (Intel Xeon).", "r²SCAN relaxation and single point of the cleaved cell, in our DFT code (58 atoms): 67 s on one H100."]}